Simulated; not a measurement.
{"formula": "Fe4Pt5", "space_group": "I4/mmm", "property": "electric field gradients and quadrupole couplings", "method": {"name": "r²SCAN", "program": "dft", "known_error": "These runs use the DFT code's usual PAW data, as the ground state did."}, "notes": ["The gradients are for atoms at rest. Vzz is the tensor's principal value of largest size. A site's number counts its element's sites in the structure's order.", "Spin–orbit coupling is left out, which can move the gradients at and beside Pt. In our tests it moved some heavy elements' by next to nothing, and Bi's in Bi₂Se₃ by over half.", "The gradients are those of the magnetic state, whose order, uneven filling of the orbitals or slight distortion can give a site a gradient or an asymmetry that the structure's symmetry forbids. Where it makes a site's atoms differ, the largest is given.", "The remaining notes are on the crystal's structure and ground state.", "r²SCAN puts the magnetic metals Cr, Fe and Co too low in energy beside many of their compounds, so one that has been made can seem unstable, most of all where that element is among its competing phases.", "r²SCAN can give a metal moments that are too large, or that the real one lacks, and can choose the wrong order."], "caution": "Some of these results are doubtful; see the notes after them.", "structure": {"cell": {"a": 8.023, "c": 3.973}, "sites": [["Fe", "8i", 0.3349, 0, 0], ["Pt", "2a", 0, 0, 0], ["Pt", "8h", 0.3295, 0.3295, 0]], "relaxed_in": "r²SCAN", "starting_structure": "a calculated one from the Alexandria database"}, "values": {"sites": {"Fe": {"Vzz_1e21_V_per_m2": 1.38, "asymmetry": 0.01}, "Pt1": {"Vzz_1e21_V_per_m2": -7.45, "asymmetry": 0.0, "Vzz_axis": "along c"}, "Pt2": {"Vzz_1e21_V_per_m2": 7.09, "asymmetry": 0.69, "Vzz_axis": "at right angles to c"}}}, "ground_state": {"method": "r²SCAN", "program": "dft", "energy_above_hull_meV_per_atom": 82, "magnetic_order": "ferromagnetic", "kind_of_order_is_decided_in_this_method": false}, "notes_on_the_results": {"notes": ["By Löwdin's projections in the DFT code, Pt1's d orbitals hold 9.02 electrons, and dxy + dx²−y² − (dxz + dyz)/2 − dz² is +0.05, with z along the axis of Vzz; Pt2's d orbitals hold 9.04 electrons, and dxy + dx²−y² − (dxz + dyz)/2 − dz² is −0.05, with z along the axis of Vzz. These counts move charge from anions to cations, so they compare only between sites with like neighbours, and to about 0.03 electron. A positive imbalance makes Vzz more positive, but uneven p orbitals, which aren't counted, often outweigh it.", "The gradient at Pt1 and Pt2 is what is left of large parts that cancel.", "At Fe, a coarser mesh of k-points may change the gradient by up to a quarter, or by 0.04 × 10²¹ V/m² where it is small.", "We haven't compared a gradient at Pt1 and Pt2 with measurement, so the known error doesn't cover it.", "The remaining notes are on the crystal's structure and ground state.", "The magnetic order is undecided, since the lowest states are too close to rank with confidence."]}, "run_times": {"this_property": ["r²SCAN single point with electric field gradients (9 atoms, 3,000 k-points, spin-polarised): 91 s on 16 vCPUs (Intel Xeon).", "r²SCAN single point with electric field gradients on a coarser k-mesh as a check (9 atoms, 1,536 k-points, spin-polarised): 3.8 min on 4 vCPUs (Intel Xeon).", "r²SCAN single point (9 atoms, 648 k-points, spin-polarised): 94 s on 4 vCPUs (AMD EPYC).", "Together these used 46 vCPU-minutes."]}}